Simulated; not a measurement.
{"formula": "Ca3C3Se", "space_group": "P1", "property": "lattice thermal conductivity", "of": {"temperature_K": 600}, "method": {"name": "the phonons' Boltzmann equation with three-phonon, four-phonon and isotope scattering, and wave-like tunnelling between branches, on forces from r²SCAN", "program": "The DFT code, phono3py 4.13 and FourPhonon 1.3, with our own scripts for the force constants", "known_error": "In our test of r²SCAN near 300 K on 7 crystals with such strongly damped phonons, it was typically a factor of 1.4 from the measured value, and mostly too low."}, "notes": ["The crystal is taken as perfectly ordered, and any mixing of its elements on one kind of site, as in a solid solution, would usually lower the conductivity, and greatly if their masses differ widely.", "The conductivity is a mean over directions, for the perfect lattice as it is at 0 K, whether or not that survives to this temperature.", "The force constants were fitted to the forces in 296 randomly displaced supercells, with Born charges found by perturbation theory with r²SCAN.", "The strongest bonds set the cubic forces' share, which says little of a loosely held atom.", "The carriers' medians are weighted by the heat that each mode carries, and that of the free path needn't be the product of the other two. These medians follow whichever modes still carry the heat, so more scattering can raise them.", "Branches are counted from the lowest at each wavevector.", "The phonons' mesh has 1,683 wavevectors, and a listed mode's share of the heat is that of all its equivalent wavevectors together. The modes nearest Γ also stand for the longer waves that the mesh misses, so their shares, and those of the lowest frequencies, depend on the mesh. The four-phonon rates are sampled at random, so the lifetime and share of a mode that is scattered mostly that way can be far off.", "Tunnelling between branches is in the conductivity, and is left out of the shares of the heat and of the medians.", "An element's sites are numbered in the order in which the structure lists them.", "Wavevectors q are in the reciprocal axes of the conventional cell."], "caution": "Some of these results are doubtful; see the notes after them.", "structure": {"cell": {"a": 3.883, "b": 5.517, "c": 6.851, "alpha": 101.23, "beta": 106.39, "gamma": 108.14}, "sites": [["Ca", "1a", 0, 0, 0], ["Ca", "1a", 0.0215, 0.3741, 0.6708], ["Ca", "1a", 0.5132, 0.6645, 0.3814], ["C", "1a", 0.2139, 0.8382, 0.6595], ["C", "1a", 0.2653, 0.0049, 0.5422], ["C", "1a", 0.3083, 0.1619, 0.42], ["Se", "1a", 0.7444, 0.4644, 0.0339]], "relaxed_in": "r²SCAN", "starting_structure": "a calculated one from the Open Quantum Materials Database"}, "values": {"conductivity_W_per_m_K": 1.5, "conductivity_by_axis_W_per_m_K": {"a": 1.6, "b": 1.6, "c": 1.7}, "principal_conductivities_W_per_m_K": [1.3, 1.6, 1.7], "isotopically_pure_conductivity_W_per_m_K": 1.6, "conductivity_in_100_nm_grains_W_per_m_K": 1.4, "conductivity_by_axis_within_one_100_nm_grain_W_per_m_K": {"a": 1.5, "b": 1.4, "c": 1.4}, "frequency_below_which_heat_is_carried_in_100_nm_grains_cm-1": {"50%": 71, "90%": 213}, "percent_of_heat_by_the_lowest_three_branches_in_100_nm_grains": 73, "lattice_thermal_diffusivity_mm2_per_s": 0.75, "isochoric_heat_capacity_MJ_per_m3_K": 2.07, "heat_carriers": {"median_free_path_nm": 6.7, "median_speed_km_per_s": 3.7, "median_lifetime_ps": 1.7, "percent_of_heat_capacity_that_carries_half_the_heat": 0.91}, "frequency_below_which_heat_is_carried_cm-1": {"50%": 65, "90%": 197}, "percent_of_heat_by_frequency_cm-1": {"0 to 50": 36, "50 to 100": 37, "100 to 150": 11, "150 to 200": 6, "200 to 250": 3, "250 to 300": 2, "over 300": 5}, "percent_of_heat_by_branch": {"1": 22, "2": 32, "3": 23, "4": 3, "5": 2, "6": 3, "7 to 21": 15}, "modes_that_carry_the_most_heat": [{"branch": 2, "at": "q = (0, 0, 1/9)", "equivalent_wavevectors": 2, "frequency_cm-1": 26, "speed_km_per_s": 5.1, "lifetime_ps": 26, "percent_of_heat": 4.2}, {"branch": 3, "at": "q = (0, 0, 1/9)", "equivalent_wavevectors": 2, "frequency_cm-1": 35, "speed_km_per_s": 6.2, "lifetime_ps": 6.6, "percent_of_heat": 1.6}, {"branch": 2, "at": "q = (1/17, 0, −1/9)", "equivalent_wavevectors": 2, "frequency_cm-1": 26, "speed_km_per_s": 4.4, "lifetime_ps": 13, "percent_of_heat": 1.5}, {"branch": 3, "at": "q = (1/17, −1/11, 0)", "equivalent_wavevectors": 2, "frequency_cm-1": 37, "speed_km_per_s": 5.8, "lifetime_ps": 6.9, "percent_of_heat": 1.5}, {"branch": 3, "at": "q = (0, 1/11, −1/9)", "equivalent_wavevectors": 2, "frequency_cm-1": 49, "speed_km_per_s": 6.7, "lifetime_ps": 5.0, "percent_of_heat": 1.4}, {"branch": 3, "at": "q = (0, 1/11, 0)", "equivalent_wavevectors": 2, "frequency_cm-1": 39, "speed_km_per_s": 6.6, "lifetime_ps": 5.0, "percent_of_heat": 1.3}, {"branch": 3, "at": "q = (1/17, 0, 0)", "equivalent_wavevectors": 2, "frequency_cm-1": 31, "speed_km_per_s": 6.1, "lifetime_ps": 6.2, "percent_of_heat": 1.3}, {"branch": 2, "at": "q = (1/17, 0, 0)", "equivalent_wavevectors": 2, "frequency_cm-1": 21, "speed_km_per_s": 4.9, "lifetime_ps": 9.3, "percent_of_heat": 1.3}], "heat_capacity_weighted_anharmonic_linewidth_percent_of_frequency": 7.0, "that_linewidth_without_four_phonon_scattering_percent": 4.6, "cubic_forces_at_classical_thermal_displacements_percent_of_harmonic": 23, "four_phonon_percent_of_heat_carrying_phonons_scattering": 23, "tunnelling_percent_of_conductivity": 26}, "ground_state": {"method": "r²SCAN", "program": "dft", "energy_above_hull_meV_per_atom": 104, "magnetic_order": "none"}, "notes_on_the_results": {"notes": ["The direction of the lowest principal value lies 34° from the normal to a and c.", "The conductivity would be 2% lower in the relaxation-time approximation.", "Our own correction for the longest sound waves, which phono3py's mesh samples poorly, gives 9% of the conductivity.", "The grains' walls are taken to scatter every phonon. The conductivity in grains includes 0.40 W/(m K) of tunnelling, which was calculated again with the walls' scattering added to the modes' widths. The values by axis within one grain include tunnelling.", "Tunnelling isn't calculated again for the mean value with one isotope of each element, but is held at 0.40 W/(m K).", "No value is given without four-phonon scattering, since it came out over three times as high or unphysical, as can happen where a mode has almost no three-phonon decay on the mesh.", "By the fitted force constants, the lowest optical mode at Γ is 98 cm⁻¹, moving the atoms mostly along a, with 92% of its kinetic energy on Ca (78% on Ca1); and the lowest mode of the waves that double the cell, at q = (0, 1/2, 0), is 28 cm⁻¹, moving the atoms mostly along a, with 46% of its kinetic energy on Se, 36% on Ca (17% on Ca2 and 16% on Ca3) and 19% on C (11% on C1). Under 40 cm⁻¹ the fit can be off by tens of cm⁻¹, and can hide a weak instability. A mode can be low because its atoms are heavy, so these shares needn't show which atom is held most loosely.", "At 600 K its phonons are strongly damped. Heat then also shifts their frequencies, which is left out, and can change the value by a third or more.", "A separate calculation of its harmonic spectrum, by frozen waves, found no imaginary mode at its own wavevectors.", "The remaining notes are on the crystal's structure and ground state.", "Another structure of this formula, one from OQMD in space group P-6m2, lies 10 meV per atom below the crystal.", "At its size, the gap in r²SCAN is typically 20 to 40% too narrow, by our tests, and can be under half the real one."]}, "run_times": {"this_property": ["Drawing of randomly displaced supercells: 2 s on 4 vCPUs (AMD EPYC).", "r²SCAN single point, 274 runs: from 6 s (21 atoms, 12 k-points) to 70 s (35 atoms, 12 k-points) on 4 vCPUs, summing to 95 min.", "r²SCAN single point, 26 runs: from 5 s (35 atoms, 15 k-points) to 22 s (35 atoms, 3×3×3 k-mesh) on 16 vCPUs, summing to 4.8 min.", "r²SCAN DFPT permittivity and Born charges with their ground state (7 atoms, 120 k-points, further k-points of its own for the field's response): 36 s on 16 vCPUs (Intel Xeon).", "phono3py and FourPhonon, phonon Boltzmann transport with three-phonon scattering and randomly sampled four-phonon processes, after a fit of force constants to given forces (7 atoms, 1,683 three-phonon q-points): 10 min on 16 vCPUs (AMD EPYC).", "Together these used 10 vCPU-hours."]}}